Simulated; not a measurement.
{"formula": "LaCe2Cu4Si4", "space_group": "Immm", "property": "electric field gradients and quadrupole couplings", "method": {"name": "r²SCAN", "program": "dft", "known_error": "In our tests on 74 crystals, none a known magnet or with a U, 83 quadrupole couplings lay typically 10% from the measured ones, but small ones can be far off, and in four salts with nearly degenerate d orbitals Fe's Mössbauer splittings were mostly 1.6 to 3 times too large."}, "notes": ["The gradients are for atoms at rest. Vzz is the tensor's principal value of largest size. A coupling is the size of eQVzz/h, for the isotope's tabulated quadrupole moment Q (Stone, IAEA, INDC(NDS)-0833, 2021). A site's number counts its element's sites in the structure's order.", "Spin–orbit coupling is left out, which can move the gradients at and beside Ce. In our tests it moved some heavy elements' by next to nothing, and Bi's in Bi₂Se₃ by over half.", "The gradients are those of the magnetic state, whose order, uneven filling of the orbitals or slight distortion can give a site a gradient or an asymmetry that the structure's symmetry forbids. Where it makes a site's atoms differ, the largest is given. An NQR line leaves out the hyperfine field of that order, which would split it.", "The remaining notes are on the crystal's structure and ground state.", "r²SCAN leaves the 4f electron of trivalent Ce at the Fermi level, which can make an insulator a metal. A partly filled 4f shell has several states in r²SCAN, and a calculation can end in one that is up to 0.1 eV per atom above the lowest.", "r²SCAN can give a metal moments that are too large, or that the real one lacks, and can choose the wrong order."], "caution": "Some of these results are doubtful; see the notes after them.", "structure": {"cell": {"a": 4.157, "b": 4.204, "c": 23.723}, "sites": [["La", "2a", 0, 0, 0], ["Ce", "4j", 0.5, 0, 0.1527], ["Cu", "4i", 0, 0, 0.2496], ["Cu", "4j", 0.5, 0, 0.4019], ["Si", "4i", 0, 0, 0.4484], ["Si", "4j", 0.5, 0, 0.3032]], "relaxed_in": "r²SCAN", "starting_structure": "a calculated one from the Open Quantum Materials Database"}, "values": {"sites": {"La": {"Vzz_1e21_V_per_m2": 4.59, "asymmetry": 0.41, "isotope": "139La", "quadrupole_coupling_size_MHz": 22.9, "highest_NQR_line_MHz": 4.81}, "Ce": {"Vzz_1e21_V_per_m2": null}, "Cu1": {"Vzz_1e21_V_per_m2": -1.23, "asymmetry": 0.27, "Vzz_axis": "along c", "isotope": "63Cu", "quadrupole_coupling_size_MHz": 6.55, "highest_NQR_line_MHz": 3.32}, "Cu2": {"Vzz_1e21_V_per_m2": 5.95, "asymmetry": 0.15, "Vzz_axis": "along b", "isotope": "63Cu", "quadrupole_coupling_size_MHz": 31.6, "highest_NQR_line_MHz": 15.9}, "Si1": {"Vzz_1e21_V_per_m2": 2.57, "asymmetry": 0.12}, "Si2": {"Vzz_1e21_V_per_m2": null}}}, "ground_state": {"method": "r²SCAN", "program": "dft", "energy_above_hull_meV_per_atom": 0, "magnetic_order": "antiferromagnetic"}, "notes_on_the_results": {"notes": ["In 10²¹ V/m², Vzz comes out as +2.99 (asymmetry 0.89) at Ce. That isn't given as a value, since the f shell may be partly filled, and this calculation can't be relied on for which of its orbitals are filled.", "In 10²¹ V/m², Vzz comes out as +0.36 (asymmetry 0.82) at Si2. That isn't given as a value, since it changes much with the k-points.", "At Cu1, a coarser mesh of k-points changes the gradient by 6%.", "By Löwdin's projections, Cu1's d orbitals hold 9.67 electrons, and dxy + dx²−y² − (dxz + dyz)/2 − dz² is +0.02, with z along the axis of Vzz; Cu2's d orbitals hold 9.67 electrons, and dxy + dx²−y² − (dxz + dyz)/2 − dz² is −0.05, with z along the axis of Vzz. These counts move charge from anions to cations, so they compare only between sites with like neighbours, and to about 0.03 electron. A positive imbalance makes Vzz more positive, but uneven p orbitals, which aren't counted, often outweigh it.", "At La and Si1, a coarser mesh of k-points may change the gradient by up to a quarter, or by 0.04 × 10²¹ V/m² where it is small.", "Where the asymmetry is near 1, Vzz's sign and axis say little."]}, "run_times": {"this_property": ["r²SCAN single point with electric field gradients, 2 runs (22 atoms, spin-polarised): 29 min (448 k-points) and 36 min (240 k-points) on 16 vCPUs (Intel Xeon).", "r²SCAN single point, with its SCF unconverged (22 atoms, 240 k-points, spin-polarised): 13 min on 16 vCPUs (Intel Xeon).", "r²SCAN single point (22 atoms, 240 k-points, spin-polarised): 17 min on 32 vCPUs (AMD EPYC).", "Together these used 30 vCPU-hours."]}}